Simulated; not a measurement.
{"material": "amorphous Ba₀.₅Ta₀.₅O₁.₂₇N₀.₃₂ on 4H-SiC", "family": "amorphous insulators on GaN and silicon carbide", "design": {"channel": "4H-SiC", "host": "Ba", "guest": "Ta", "share": 0.5, "nitrogen": 0.2}, "what": "one periodic stack of amorphous Ba₀.₅Ta₀.₅O₁.₂₇N₀.₃₂ and 4H-SiC(0001), with two interfaces", "formula": "Ba17Ta17C120H24N13O52Si120", "method": "Quenched from the melt with the learned potential PET-MAD, and partly relaxed in r²SCAN with the channel's inner planes held. The barriers use this stack's line-up, HSE06 edges for the channel, and dielectric-dependent PBE0 edges for the vibrating glass. The channel is two mirrored halves, whose backs are capped with hydrogen and face each other across a gap.", "check_against_measurements": {"summary": "Barriers for holes were compared with 18 photoemission values from three groups, mostly of simple oxides on GaN. A change of insulator within one group's values was 0.63 eV off, against 1.03 eV for predicting no change, but among the metal oxides alone it was hardly better than predicting no change. Barriers for electrons failed the same check (1.6 eV off, no better than no change), and oxynitrides, the interface's own dipole and the other properties are unchecked.", "properties": {"barrier for holes": {"bar": "missed, with an error in a change of 0.63 eV, where 0.5 was allowed and predicting no change gives 1.03", "least_change_taken_as_resolved": "0.65 eV"}}, "failed": {"barrier for electrons": "an error in a change of 1.63 eV, against a bar of 0.50 and 1.60 for predicting no change"}}, "known_limit": "Against 12 measured cases on GaN and SiC, ten of this method's conduction edges were within about 0.8 eV, as often high as low. MgO's was about 3 eV too low, and that of an oxide of Al and Ti 1.5 eV too high. So a change in the barrier for electrons between insulators was no better than predicting none.", "caveats": ["By our own rule, a cell is partly crystallised if its cations' strongest Bragg peak is over half a perfect crystal's. Glassy ones have 0.15 to 0.4 of it, and some lie between.", "The hybrid's gaps of these glasses can miss those of real films by about 2 eV either way. Silica's is 9.9 eV against a measured 8.9 (Afanas'ev and Stesmans, 2000), and MgO's barriers on GaN are 2.3 eV for holes and 0.1 for electrons, against a measured 1.2 and 2.8 (Supardan and colleagues, 2019)."], "quench_ps": 13.8, "partly_crystallised": false, "strongest_bragg_peak_of_the_cations": 0.313, "barriers_ev": {"electrons": 2.016, "holes": -0.085}, "r2scan_gap_at_one_k_point_ev": 0.25, "largest_force_left_ev_angstrom": 0.306, "structure_from_learned_potential": {"lattice_angstrom": [[9.228, 5.328, 0.0], [-9.228, 5.328, 0.0], [0.0, 0.0, 48.177]], "sites_fractional": [["Si", 0.0012, 0.4959, 0.5687], ["Si", 0.1683, 0.8316, 0.5666], ["Si", 0.9972, 0.9972, 0.5721], ["Si", 0.1615, 0.3272, 0.5689], ["Si", 0.3349, 0.6666, 0.5681], ["Si", 0.3279, 0.1579, 0.5705], ["Si", 0.4995, 0.4982, 0.5622], ["Si", 0.6637, 0.8384, 0.5715], ["Si", 0.4944, 0.0011, 0.5675], ["Si", 0.6714, 0.3364, 0.5701], ["Si", 0.8427, 0.6686, 0.5695], ["Si", 0.8275, 0.1615, 0.5706], ["C", 0.1672, 0.6628, 0.5552], ["C", 0.3306, 0.9995, 0.5542], ["C", 0.1653, 0.1637, 0.5571], ["C", 0.3316, 0.4972, 0.5556], ["C", 0.499, 0.8336, 0.5559], ["C", 0.4984, 0.3296, 0.5576], ["C", 0.6686, 0.6683, 0.5589], ["C", 0.8309, 0.9973, 0.5571], ["C", 0.665, 0.1673, 0.556], ["C", 0.8358, 0.5006, 0.5557], ["C", 0.0014, 0.8346, 0.5557], ["C", 0.9964, 0.3278, 0.556], ["Si", 0.1666, 0.6659, 0.5162], ["Si", 0.3325, 0.0001, 0.5159], ["Si", 0.1655, 0.1651, 0.5173], ["Si", 0.3323, 0.4993, 0.5158], ["Si", 0.5002, 0.834, 0.5166], ["Si", 0.4994, 0.3316, 0.5165], ["Si", 0.668, 0.6683, 0.5167], ["Si", 0.833, 0.9999, 0.5175], ["Si", 0.6672, 0.1671, 0.5168], ["Si", 0.8344, 0.5001, 0.5167], ["Si", 0.0003, 0.834, 0.5167], ["Si", 0.9985, 0.3316, 0.5168], ["C", 0.1667, 0.5, 0.5036], ["C", 0.3333, 0.8333, 0.5036], ["C", 0.1667, 1.0, 0.5036], ["C", 0.3333, 0.3333, 0.5036], ["C", 0.5, 0.6667, 0.5036], ["C", 0.5, 0.1667, 0.5036], ["C", 0.6667, 0.5, 0.5036], ["C", 0.8333, 0.8333, 0.5036], ["C", 0.6667, 1.0, 0.5036], ["C", 0.8333, 0.3333, 0.5036], ["C", 0.0, 0.6667, 0.5036], ["C", 0.0, 0.1667, 0.5036], ["Si", 0.1667, 0.5, 0.4643], ["Si", 0.3333, 0.8333, 0.4643], ["Si", 0.1667, 1.0, 0.4643], ["Si", 0.3333, 0.3333, 0.4643], ["Si", 0.5, 0.6667, 0.4643], ["Si", 0.5, 0.1667, 0.4643], ["Si", 0.6667, 0.5, 0.4643], ["Si", 0.8333, 0.8333, 0.4643], ["Si", 0.6667, 1.0, 0.4643], ["Si", 0.8333, 0.3333, 0.4643], ["Si", 0.0, 0.6667, 0.4643], ["Si", 0.0, 0.1667, 0.4643], ["C", 0.1667, 0.6667, 0.4512], ["C", 0.3333, 0.0, 0.4512], ["C", 0.1667, 0.1667, 0.4512], ["C", 0.3333, 0.5, 0.4512], ["C", 0.5, 0.8333, 0.4512], ["C", 0.5, 0.3333, 0.4512], ["C", 0.6667, 0.6667, 0.4512], ["C", 0.8333, 0.0, 0.4512], ["C", 0.6667, 0.1667, 0.4512], ["C", 0.8333, 0.5, 0.4512], ["C", 0.0, 0.8333, 0.4512], ["C", 0.0, 0.3333, 0.4512], ["Si", 0.1667, 0.6667, 0.412], ["Si", 0.3333, 0.0, 0.412], ["Si", 0.1667, 0.1667, 0.412], ["Si", 0.3333, 0.5, 0.412], ["Si", 0.5, 0.8333, 0.412], ["Si", 0.5, 0.3333, 0.412], ["Si", 0.6667, 0.6667, 0.412], ["Si", 0.8333, 0.0, 0.412], ["Si", 0.6667, 0.1667, 0.412], ["Si", 0.8333, 0.5, 0.412], ["Si", 0.0, 0.8333, 0.412], ["Si", 0.0, 0.3333, 0.412], ["C", 1.0, 0.5, 0.3991], ["C", 0.1667, 0.8333, 0.3991], ["C", 0.0, 0.0, 0.3991], ["C", 0.1667, 0.3333, 0.3991], ["C", 0.3333, 0.6667, 0.3991], ["C", 0.3333, 0.1667, 0.3991], ["C", 0.5, 0.5, 0.3991], ["C", 0.6667, 0.8333, 0.3991], ["C", 0.5, 1.0, 0.3991], ["C", 0.6667, 0.3333, 0.3991], ["C", 0.8333, 0.6667, 0.3991], ["C", 0.8333, 0.1667, 0.3991], ["Si", 1.0, 0.5, 0.3598], ["Si", 0.1667, 0.8333, 0.3598], ["Si", 0.0, 0.0, 0.3598], ["Si", 0.1667, 0.3333, 0.3598], ["Si", 0.3333, 0.6667, 0.3598], ["Si", 0.3333, 0.1667, 0.3598], ["Si", 0.5, 0.5, 0.3598], ["Si", 0.6667, 0.8333, 0.3598], ["Si", 0.5, 1.0, 0.3598], ["Si", 0.6667, 0.3333, 0.3598], ["Si", 0.8333, 0.6667, 0.3598], ["Si", 0.8333, 0.1667, 0.3598], ["C", 0.1667, 0.6667, 0.3467], ["C", 0.3333, 0.0, 0.3467], ["C", 0.1667, 0.1667, 0.3467], ["C", 0.3333, 0.5, 0.3467], ["C", 0.5, 0.8333, 0.3467], ["C", 0.5, 0.3333, 0.3467], ["C", 0.6667, 0.6667, 0.3467], ["C", 0.8333, 0.0, 0.3467], ["C", 0.6667, 0.1667, 0.3467], ["C", 0.8333, 0.5, 0.3467], ["C", 0.0, 0.8333, 0.3467], ["C", 0.0, 0.3333, 0.3467], ["H", 0.1667, 0.6667, 0.3245], ["H", 0.3333, 0.0, 0.3245], ["H", 0.1667, 0.1667, 0.3245], ["H", 0.3333, 0.5, 0.3245], ["H", 0.5, 0.8333, 0.3245], ["H", 0.5, 0.3333, 0.3245], ["H", 0.6667, 0.6667, 0.3245], ["H", 0.8333, 0.0, 0.3245], ["H", 0.6667, 0.1667, 0.3245], ["H", 0.8333, 0.5, 0.3245], ["H", 0.0, 0.8333, 0.3245], ["H", 0.0, 0.3333, 0.3245], ["Si", 0.01, 0.5008, 0.998], ["Si", 0.1604, 0.8305, 0.9995], ["Si", 0.0016, 0.0019, 0.0013], ["Si", 0.1657, 0.3333, 0.0034], ["Si", 0.3316, 0.6746, 0.0016], ["Si", 0.3321, 0.1709, 0.0072], ["Si", 0.4904, 0.5057, 0.9969], ["Si", 0.6672, 0.8389, 0.9968], ["Si", 0.5037, 0.0032, 0.0071], ["Si", 0.6646, 0.3369, 0.9953], ["Si", 0.837, 0.6743, 0.9966], ["Si", 0.8377, 0.1682, 0.997], ["C", 0.1648, 0.6703, 0.0139], ["C", 0.3326, 0.0013, 0.012], ["C", 0.1667, 0.1678, 0.0157], ["C", 0.3315, 0.5046, 0.0139], ["C", 0.5025, 0.8369, 0.014], ["C", 0.4998, 0.3397, 0.0109], ["C", 0.664, 0.6676, 0.01], ["C", 0.8328, 0.0016, 0.0124], ["C", 0.6697, 0.1726, 0.011], ["C", 0.8352, 0.5017, 0.0093], ["C", 0.9995, 0.8348, 0.0135], ["C", 0.9982, 0.3324, 0.0136], ["Si", 0.1649, 0.6663, 0.0524], ["Si", 0.3323, 0.9991, 0.0533], ["Si", 0.1661, 0.1667, 0.0541], ["Si", 0.3336, 0.5013, 0.0526], ["Si", 0.5012, 0.8334, 0.0531], ["Si", 0.5011, 0.3363, 0.0521], ["Si", 0.6665, 0.6671, 0.0506], ["Si", 0.8327, 0.9999, 0.0516], ["Si", 0.669, 0.1688, 0.052], ["Si", 0.8341, 0.5006, 0.0503], ["Si", 0.9986, 0.832, 0.0522], ["Si", 0.9991, 0.3332, 0.0523], ["C", 0.1667, 0.5, 0.0652], ["C", 0.3333, 0.8333, 0.0652], ["C", 0.1667, 1.0, 0.0652], ["C", 0.3333, 0.3333, 0.0652], ["C", 0.5, 0.6667, 0.0652], ["C", 0.5, 0.1667, 0.0652], ["C", 0.6667, 0.5, 0.0652], ["C", 0.8333, 0.8333, 0.0652], ["C", 0.6667, 1.0, 0.0652], ["C", 0.8333, 0.3333, 0.0652], ["C", 0.0, 0.6667, 0.0652], ["C", 0.0, 0.1667, 0.0652], ["Si", 0.1667, 0.5, 0.1045], ["Si", 0.3333, 0.8333, 0.1045], ["Si", 0.1667, 1.0, 0.1045], ["Si", 0.3333, 0.3333, 0.1045], ["Si", 0.5, 0.6667, 0.1045], ["Si", 0.5, 0.1667, 0.1045], ["Si", 0.6667, 0.5, 0.1045], ["Si", 0.8333, 0.8333, 0.1045], ["Si", 0.6667, 1.0, 0.1045], ["Si", 0.8333, 0.3333, 0.1045], ["Si", 0.0, 0.6667, 0.1045], ["Si", 0.0, 0.1667, 0.1045], ["C", 0.1667, 0.6667, 0.1176], ["C", 0.3333, 0.0, 0.1176], ["C", 0.1667, 0.1667, 0.1176], ["C", 0.3333, 0.5, 0.1176], ["C", 0.5, 0.8333, 0.1176], ["C", 0.5, 0.3333, 0.1176], ["C", 0.6667, 0.6667, 0.1176], ["C", 0.8333, 0.0, 0.1176], ["C", 0.6667, 0.1667, 0.1176], ["C", 0.8333, 0.5, 0.1176], ["C", 0.0, 0.8333, 0.1176], ["C", 0.0, 0.3333, 0.1176], ["Si", 0.1667, 0.6667, 0.1568], ["Si", 0.3333, 0.0, 0.1568], ["Si", 0.1667, 0.1667, 0.1568], ["Si", 0.3333, 0.5, 0.1568], ["Si", 0.5, 0.8333, 0.1568], ["Si", 0.5, 0.3333, 0.1568], ["Si", 0.6667, 0.6667, 0.1568], ["Si", 0.8333, 0.0, 0.1568], ["Si", 0.6667, 0.1667, 0.1568], ["Si", 0.8333, 0.5, 0.1568], ["Si", 0.0, 0.8333, 0.1568], ["Si", 0.0, 0.3333, 0.1568], ["C", 1.0, 0.5, 0.1697], ["C", 0.1667, 0.8333, 0.1697], ["C", 0.0, 0.0, 0.1697], ["C", 0.1667, 0.3333, 0.1697], ["C", 0.3333, 0.6667, 0.1697], ["C", 0.3333, 0.1667, 0.1697], ["C", 0.5, 0.5, 0.1697], ["C", 0.6667, 0.8333, 0.1697], ["C", 0.5, 1.0, 0.1697], ["C", 0.6667, 0.3333, 0.1697], ["C", 0.8333, 0.6667, 0.1697], ["C", 0.8333, 0.1667, 0.1697], ["Si", 1.0, 0.5, 0.2091], ["Si", 0.1667, 0.8333, 0.2091], ["Si", 0.0, 0.0, 0.2091], ["Si", 0.1667, 0.3333, 0.2091], ["Si", 0.3333, 0.6667, 0.2091], ["Si", 0.3333, 0.1667, 0.2091], ["Si", 0.5, 0.5, 0.2091], ["Si", 0.6667, 0.8333, 0.2091], ["Si", 0.5, 1.0, 0.2091], ["Si", 0.6667, 0.3333, 0.2091], ["Si", 0.8333, 0.6667, 0.2091], ["Si", 0.8333, 0.1667, 0.2091], ["C", 0.1667, 0.6667, 0.2221], ["C", 0.3333, 0.0, 0.2221], ["C", 0.1667, 0.1667, 0.2221], ["C", 0.3333, 0.5, 0.2221], ["C", 0.5, 0.8333, 0.2221], ["C", 0.5, 0.3333, 0.2221], ["C", 0.6667, 0.6667, 0.2221], ["C", 0.8333, 0.0, 0.2221], ["C", 0.6667, 0.1667, 0.2221], ["C", 0.8333, 0.5, 0.2221], ["C", 0.0, 0.8333, 0.2221], ["C", 0.0, 0.3333, 0.2221], ["H", 0.1667, 0.6667, 0.2444], ["H", 0.3333, 0.0, 0.2444], ["H", 0.1667, 0.1667, 0.2444], ["H", 0.3333, 0.5, 0.2444], ["H", 0.5, 0.8333, 0.2444], ["H", 0.5, 0.3333, 0.2444], ["H", 0.6667, 0.6667, 0.2444], ["H", 0.8333, 0.0, 0.2444], ["H", 0.6667, 0.1667, 0.2444], ["H", 0.8333, 0.5, 0.2444], ["H", 0.0, 0.8333, 0.2444], ["H", 0.0, 0.3333, 0.2444], ["Ba", 0.7888, 0.77, 0.6546], ["O", 0.6491, 0.8486, 0.6053], ["Ta", 0.2764, 0.518, 0.9479], ["O", 0.7598, 0.3902, 0.7528], ["O", 0.5307, 0.3961, 0.8133], ["Ba", 0.0224, 0.3295, 0.8423], ["O", 0.4745, 0.998, 0.6008], ["O", 0.4504, 0.4976, 0.9629], ["O", 0.9507, 0.763, 0.8384], ["Ta", 0.3118, 0.9791, 0.6313], ["O", 0.6849, 0.3564, 0.6034], ["O", 0.3308, 0.8261, 0.8765], ["O", 0.776, 0.8895, 0.7391], ["O", 0.1792, 0.8242, 0.6004], ["O", 0.3734, 0.9018, 0.7662], ["O", 0.2219, 0.0157, 0.9221], ["Ta", 0.0434, 0.791, 0.8029], ["Ta", 0.8301, 0.32, 0.6286], ["Ba", 0.673, 0.6689, 0.7787], ["O", 0.3935, 0.6407, 0.7618], ["O", 0.1156, 0.8466, 0.6474], ["O", 0.4189, 0.8996, 0.6473], ["N", 0.6358, 0.1798, 0.6467], ["Ba", 0.7639, 0.5016, 0.8455], ["Ta", 0.4188, 0.4574, 0.8333], ["O", 0.6439, 0.9732, 0.8932], ["O", 0.5021, 0.1456, 0.8958], ["O", 0.3271, 0.1072, 0.6587], ["Ta", 0.2618, 0.6314, 0.8832], ["O", 0.464, 0.4219, 0.8694], ["O", 0.9571, 0.9237, 0.6911], ["Ba", 0.0197, 0.5418, 0.6985], ["Ba", 0.5437, 0.7922, 0.7089], ["N", 0.8096, 0.1592, 0.6063], ["Ba", 0.5303, 0.3682, 0.6493], ["N", 0.0096, 0.4944, 0.6048], ["Ba", 0.2329, 0.3366, 0.7597], ["O", 0.2617, 0.7462, 0.718], ["O", 0.7956, 0.2894, 0.874], ["Ba", 0.3265, 0.0098, 0.7129], ["O", 0.6436, 0.3274, 0.9623], ["Ba", 0.8766, 0.4547, 0.927], ["N", 0.9178, 0.3007, 0.6622], ["Ba", 0.443, 0.9214, 0.9337], ["Ta", 0.7163, 0.1869, 0.6832], ["N", 0.8658, 0.6701, 0.7265], ["O", 0.1615, 0.839, 0.9657], ["O", 0.1644, 0.3407, 0.6027], ["Ba", 0.3967, 0.8147, 0.8185], ["O", 0.238, 0.338, 0.8154], ["O", 0.9518, 0.0073, 0.9176], ["Ta", 0.0466, 0.8895, 0.9393], ["O", 0.1305, 0.0597, 0.7359], ["O", 0.0652, 0.5477, 0.8861], ["Ba", 0.0549, 0.1358, 0.651], ["Ta", 0.9436, 0.8885, 0.7299], ["O", 0.8612, 0.7055, 0.9634], ["N", 0.3684, 0.6169, 0.9144], ["O", 0.9525, 0.7526, 0.9113], ["O", 0.9941, 0.9948, 0.6051], ["O", 0.8767, 0.3289, 0.8016], ["O", 0.9715, 0.8588, 0.7747], ["Ta", 0.0168, 0.6638, 0.6274], ["N", 0.6987, 0.3462, 0.6963], ["Ta", 0.6849, 0.4954, 0.7187], ["O", 0.5303, 0.6517, 0.8235], ["N", 0.0792, 0.4858, 0.7495], ["O", 0.5866, 0.0459, 0.708], ["N", 0.852, 0.1736, 0.9617], ["O", 0.1731, 0.3195, 0.9698], ["O", 0.1213, 0.3395, 0.922], ["O", 0.2191, 0.9391, 0.818], ["O", 0.8503, 0.5827, 0.7966], ["Ta", 0.9291, 0.4738, 0.775], ["O", 0.6518, 0.8485, 0.9641], ["Ba", 0.5538, 0.1955, 0.7857], ["O", 0.572, 0.0764, 0.8362], ["Ta", 0.2537, 0.6944, 0.7564], ["O", 0.1541, 0.6224, 0.6488], ["O", 0.0494, 0.4988, 0.9654], ["O", 0.3395, 0.6483, 0.6022], ["Ba", 0.4113, 0.2975, 0.9179], ["Ta", 0.6245, 0.9889, 0.6311], ["O", 0.8715, 0.6774, 0.603], ["Ta", 0.6241, 0.1126, 0.8736], ["N", 0.3335, 0.6889, 0.9671], ["Ba", 0.6924, 0.7756, 0.9168], ["N", 0.1248, 0.6688, 0.7911], ["O", 0.3288, 0.1386, 0.6041], ["O", 0.2896, 0.4449, 0.6521], ["N", 0.7129, 0.9715, 0.6623], ["O", 0.8593, 0.5359, 0.6485], ["Ba", 0.1529, 0.933, 0.8689], ["O", 0.6165, 0.5671, 0.6889], ["Ta", 0.2069, 0.5076, 0.6272], ["Ta", 0.0024, 0.1642, 0.9434], ["O", 0.2817, 0.5481, 0.8511], ["O", 0.528, 0.4388, 0.7437], ["N", 0.035, 0.0278, 0.9672]]}, "structure_after_r2scan": {"lattice_angstrom": [[9.228, 5.328, 0.0], [-9.228, 5.328, 0.0], [0.0, 0.0, 48.177]], "sites_fractional": [["Si", 0.0005, 0.4961, 0.5688], ["Si", 0.1676, 0.8311, 0.5669], ["Si", 0.9972, 0.9969, 0.5718], ["Si", 0.1611, 0.327, 0.5689], ["Si", 0.3346, 0.6663, 0.5683], ["Si", 0.3272, 0.1579, 0.5705], ["Si", 0.4991, 0.4983, 0.5624], ["Si", 0.6634, 0.8385, 0.5713], ["Si", 0.4942, 0.0013, 0.5678], ["Si", 0.6704, 0.3354, 0.57], ["Si", 0.8418, 0.6683, 0.57], ["Si", 0.8274, 0.1614, 0.5702], ["C", 0.1671, 0.6629, 0.5553], ["C", 0.3301, 0.9989, 0.5543], ["C", 0.1652, 0.1639, 0.5569], ["C", 0.3312, 0.4971, 0.5556], ["C", 0.4983, 0.8334, 0.556], ["C", 0.498, 0.3296, 0.5574], ["C", 0.6683, 0.6686, 0.5588], ["C", 0.831, 0.9972, 0.5568], ["C", 0.6643, 0.1668, 0.5558], ["C", 0.8348, 0.5003, 0.5558], ["C", 0.0008, 0.8338, 0.5557], ["C", 0.9964, 0.3283, 0.5559], ["Si", 0.1666, 0.666, 0.5165], ["Si", 0.3322, 0.9998, 0.5161], ["Si", 0.1655, 0.165, 0.5174], ["Si", 0.3322, 0.4991, 0.5159], ["Si", 0.4999, 0.834, 0.5169], ["Si", 0.4992, 0.3316, 0.5165], ["Si", 0.668, 0.6681, 0.5168], ["Si", 0.8328, 0.9998, 0.5176], ["Si", 0.6669, 0.167, 0.517], ["Si", 0.8345, 0.5001, 0.5169], ["Si", 0.0004, 0.8338, 0.5169], ["Si", 0.9983, 0.3314, 0.5169], ["C", 0.1667, 0.5, 0.5036], ["C", 0.3333, 0.8333, 0.5036], ["C", 0.1667, 1.0, 0.5036], ["C", 0.3333, 0.3333, 0.5036], ["C", 0.5, 0.6667, 0.5036], ["C", 0.5, 0.1667, 0.5036], ["C", 0.6667, 0.5, 0.5036], ["C", 0.8333, 0.8333, 0.5036], ["C", 0.6667, 1.0, 0.5036], ["C", 0.8333, 0.3333, 0.5036], ["C", 0.0, 0.6667, 0.5036], ["C", 0.0, 0.1667, 0.5036], ["Si", 0.1667, 0.5, 0.4643], ["Si", 0.3333, 0.8333, 0.4643], ["Si", 0.1667, 1.0, 0.4643], ["Si", 0.3333, 0.3333, 0.4643], ["Si", 0.5, 0.6667, 0.4643], ["Si", 0.5, 0.1667, 0.4643], ["Si", 0.6667, 0.5, 0.4643], ["Si", 0.8333, 0.8333, 0.4643], ["Si", 0.6667, 1.0, 0.4643], ["Si", 0.8333, 0.3333, 0.4643], ["Si", 0.0, 0.6667, 0.4643], ["Si", 0.0, 0.1667, 0.4643], ["C", 0.1667, 0.6667, 0.4512], ["C", 0.3333, 0.0, 0.4512], ["C", 0.1667, 0.1667, 0.4512], ["C", 0.3333, 0.5, 0.4512], ["C", 0.5, 0.8333, 0.4512], ["C", 0.5, 0.3333, 0.4512], ["C", 0.6667, 0.6667, 0.4512], ["C", 0.8333, 0.0, 0.4512], ["C", 0.6667, 0.1667, 0.4512], ["C", 0.8333, 0.5, 0.4512], ["C", 0.0, 0.8333, 0.4512], ["C", 0.0, 0.3333, 0.4512], ["Si", 0.1667, 0.6667, 0.412], ["Si", 0.3333, 0.0, 0.412], ["Si", 0.1667, 0.1667, 0.412], ["Si", 0.3333, 0.5, 0.412], ["Si", 0.5, 0.8333, 0.412], ["Si", 0.5, 0.3333, 0.412], ["Si", 0.6667, 0.6667, 0.412], ["Si", 0.8333, 0.0, 0.412], ["Si", 0.6667, 0.1667, 0.412], ["Si", 0.8333, 0.5, 0.412], ["Si", 0.0, 0.8333, 0.412], ["Si", 0.0, 0.3333, 0.412], ["C", 1.0, 0.5, 0.3991], ["C", 0.1667, 0.8333, 0.3991], ["C", 0.0, 0.0, 0.3991], ["C", 0.1667, 0.3333, 0.3991], ["C", 0.3333, 0.6667, 0.3991], ["C", 0.3333, 0.1667, 0.3991], ["C", 0.5, 0.5, 0.3991], ["C", 0.6667, 0.8333, 0.3991], ["C", 0.5, 1.0, 0.3991], ["C", 0.6667, 0.3333, 0.3991], ["C", 0.8333, 0.6667, 0.3991], ["C", 0.8333, 0.1667, 0.3991], ["Si", 1.0, 0.5, 0.3598], ["Si", 0.1667, 0.8333, 0.3598], ["Si", 0.0, 0.0, 0.3598], ["Si", 0.1667, 0.3333, 0.3598], ["Si", 0.3333, 0.6667, 0.3598], ["Si", 0.3333, 0.1667, 0.3598], ["Si", 0.5, 0.5, 0.3598], ["Si", 0.6667, 0.8333, 0.3598], ["Si", 0.5, 1.0, 0.3598], ["Si", 0.6667, 0.3333, 0.3598], ["Si", 0.8333, 0.6667, 0.3598], ["Si", 0.8333, 0.1667, 0.3598], ["C", 0.1667, 0.6667, 0.3467], ["C", 0.3333, 0.0, 0.3467], ["C", 0.1667, 0.1667, 0.3467], ["C", 0.3333, 0.5, 0.3467], ["C", 0.5, 0.8333, 0.3467], ["C", 0.5, 0.3333, 0.3467], ["C", 0.6667, 0.6667, 0.3467], ["C", 0.8333, 0.0, 0.3467], ["C", 0.6667, 0.1667, 0.3467], ["C", 0.8333, 0.5, 0.3467], ["C", 0.0, 0.8333, 0.3467], ["C", 0.0, 0.3333, 0.3467], ["H", 0.1667, 0.6667, 0.3245], ["H", 0.3333, 0.0, 0.3245], ["H", 0.1667, 0.1667, 0.3245], ["H", 0.3333, 0.5, 0.3245], ["H", 0.5, 0.8333, 0.3245], ["H", 0.5, 0.3333, 0.3245], ["H", 0.6667, 0.6667, 0.3245], ["H", 0.8333, 0.0, 0.3245], ["H", 0.6667, 0.1667, 0.3245], ["H", 0.8333, 0.5, 0.3245], ["H", 0.0, 0.8333, 0.3245], ["H", 0.0, 0.3333, 0.3245], ["Si", 0.0111, 0.4994, 0.9981], ["Si", 0.1563, 0.8256, 0.9983], ["Si", 0.0048, 0.9995, 0.0003], ["Si", 0.1637, 0.3295, 0.0027], ["Si", 0.3354, 0.676, 0.0023], ["Si", 0.3312, 0.1687, 0.0065], ["Si", 0.4898, 0.5043, 0.9963], ["Si", 0.6691, 0.8375, 0.9975], ["Si", 0.5043, 0.0012, 0.007], ["Si", 0.6632, 0.3338, 0.9954], ["Si", 0.8344, 0.6724, 0.997], ["Si", 0.8388, 0.1659, 0.9964], ["C", 0.1655, 0.6689, 0.0137], ["C", 0.3313, 0.9981, 0.0111], ["C", 0.1667, 0.1665, 0.0155], ["C", 0.3303, 0.5021, 0.0136], ["C", 0.5046, 0.837, 0.0148], ["C", 0.4992, 0.3378, 0.0109], ["C", 0.6629, 0.665, 0.0106], ["C", 0.8359, 0.0007, 0.0123], ["C", 0.6699, 0.1705, 0.0109], ["C", 0.8359, 0.5002, 0.0089], ["C", 0.999, 0.8322, 0.0136], ["C", 0.9981, 0.3311, 0.0135], ["Si", 0.1645, 0.666, 0.0522], ["Si", 0.3319, 0.9986, 0.0532], ["Si", 0.166, 0.1669, 0.0538], ["Si", 0.3329, 0.5005, 0.0523], ["Si", 0.5017, 0.8337, 0.0533], ["Si", 0.5005, 0.3358, 0.0519], ["Si", 0.666, 0.6664, 0.0506], ["Si", 0.8338, 0.9997, 0.0513], ["Si", 0.6691, 0.1679, 0.0519], ["Si", 0.8342, 0.5001, 0.0502], ["Si", 0.9985, 0.8317, 0.0519], ["Si", 0.9992, 0.3328, 0.052], ["C", 0.1667, 0.5, 0.0652], ["C", 0.3333, 0.8333, 0.0652], ["C", 0.1667, 1.0, 0.0652], ["C", 0.3333, 0.3333, 0.0652], ["C", 0.5, 0.6667, 0.0652], ["C", 0.5, 0.1667, 0.0652], ["C", 0.6667, 0.5, 0.0652], ["C", 0.8333, 0.8333, 0.0652], ["C", 0.6667, 1.0, 0.0652], ["C", 0.8333, 0.3333, 0.0652], ["C", 0.0, 0.6667, 0.0652], ["C", 0.0, 0.1667, 0.0652], ["Si", 0.1667, 0.5, 0.1045], ["Si", 0.3333, 0.8333, 0.1045], ["Si", 0.1667, 1.0, 0.1045], ["Si", 0.3333, 0.3333, 0.1045], ["Si", 0.5, 0.6667, 0.1045], ["Si", 0.5, 0.1667, 0.1045], ["Si", 0.6667, 0.5, 0.1045], ["Si", 0.8333, 0.8333, 0.1045], ["Si", 0.6667, 1.0, 0.1045], ["Si", 0.8333, 0.3333, 0.1045], ["Si", 0.0, 0.6667, 0.1045], ["Si", 0.0, 0.1667, 0.1045], ["C", 0.1667, 0.6667, 0.1176], ["C", 0.3333, 0.0, 0.1176], ["C", 0.1667, 0.1667, 0.1176], ["C", 0.3333, 0.5, 0.1176], ["C", 0.5, 0.8333, 0.1176], ["C", 0.5, 0.3333, 0.1176], ["C", 0.6667, 0.6667, 0.1176], ["C", 0.8333, 0.0, 0.1176], ["C", 0.6667, 0.1667, 0.1176], ["C", 0.8333, 0.5, 0.1176], ["C", 0.0, 0.8333, 0.1176], ["C", 0.0, 0.3333, 0.1176], ["Si", 0.1667, 0.6667, 0.1568], ["Si", 0.3333, 0.0, 0.1568], ["Si", 0.1667, 0.1667, 0.1568], ["Si", 0.3333, 0.5, 0.1568], ["Si", 0.5, 0.8333, 0.1568], ["Si", 0.5, 0.3333, 0.1568], ["Si", 0.6667, 0.6667, 0.1568], ["Si", 0.8333, 0.0, 0.1568], ["Si", 0.6667, 0.1667, 0.1568], ["Si", 0.8333, 0.5, 0.1568], ["Si", 0.0, 0.8333, 0.1568], ["Si", 0.0, 0.3333, 0.1568], ["C", 1.0, 0.5, 0.1697], ["C", 0.1667, 0.8333, 0.1697], ["C", 0.0, 0.0, 0.1697], ["C", 0.1667, 0.3333, 0.1697], ["C", 0.3333, 0.6667, 0.1697], ["C", 0.3333, 0.1667, 0.1697], ["C", 0.5, 0.5, 0.1697], ["C", 0.6667, 0.8333, 0.1697], ["C", 0.5, 1.0, 0.1697], ["C", 0.6667, 0.3333, 0.1697], ["C", 0.8333, 0.6667, 0.1697], ["C", 0.8333, 0.1667, 0.1697], ["Si", 1.0, 0.5, 0.2091], ["Si", 0.1667, 0.8333, 0.2091], ["Si", 0.0, 0.0, 0.2091], ["Si", 0.1667, 0.3333, 0.2091], ["Si", 0.3333, 0.6667, 0.2091], ["Si", 0.3333, 0.1667, 0.2091], ["Si", 0.5, 0.5, 0.2091], ["Si", 0.6667, 0.8333, 0.2091], ["Si", 0.5, 1.0, 0.2091], ["Si", 0.6667, 0.3333, 0.2091], ["Si", 0.8333, 0.6667, 0.2091], ["Si", 0.8333, 0.1667, 0.2091], ["C", 0.1667, 0.6667, 0.2221], ["C", 0.3333, 0.0, 0.2221], ["C", 0.1667, 0.1667, 0.2221], ["C", 0.3333, 0.5, 0.2221], ["C", 0.5, 0.8333, 0.2221], ["C", 0.5, 0.3333, 0.2221], ["C", 0.6667, 0.6667, 0.2221], ["C", 0.8333, 0.0, 0.2221], ["C", 0.6667, 0.1667, 0.2221], ["C", 0.8333, 0.5, 0.2221], ["C", 0.0, 0.8333, 0.2221], ["C", 0.0, 0.3333, 0.2221], ["H", 0.1667, 0.6667, 0.2444], ["H", 0.3333, 0.0, 0.2444], ["H", 0.1667, 0.1667, 0.2444], ["H", 0.3333, 0.5, 0.2444], ["H", 0.5, 0.8333, 0.2444], ["H", 0.5, 0.3333, 0.2444], ["H", 0.6667, 0.6667, 0.2444], ["H", 0.8333, 0.0, 0.2444], ["H", 0.6667, 0.1667, 0.2444], ["H", 0.8333, 0.5, 0.2444], ["H", 0.0, 0.8333, 0.2444], ["H", 0.0, 0.3333, 0.2444], ["Ba", 0.7948, 0.7646, 0.6603], ["O", 0.6473, 0.8485, 0.6049], ["Ta", 0.2546, 0.519, 0.951], ["O", 0.8312, 0.4295, 0.752], ["O", 0.566, 0.3942, 0.8231], ["Ba", 0.0209, 0.2863, 0.8451], ["O", 0.4757, 0.0022, 0.6011], ["O", 0.4479, 0.4961, 0.9627], ["O", 0.9924, 0.7956, 0.8371], ["Ta", 0.3105, 0.9799, 0.631], ["O", 0.6819, 0.3512, 0.6033], ["O", 0.2976, 0.8111, 0.8727], ["O", 0.8011, 0.8778, 0.7473], ["O", 0.1779, 0.8231, 0.6007], ["O", 0.4278, 0.876, 0.7648], ["O", 0.1893, 0.9745, 0.9178], ["Ta", 0.0738, 0.781, 0.8021], ["Ta", 0.8304, 0.319, 0.6278], ["Ba", 0.7009, 0.655, 0.7839], ["O", 0.4296, 0.6126, 0.7623], ["O", 0.1091, 0.8499, 0.6472], ["O", 0.418, 0.9019, 0.6473], ["N", 0.6425, 0.1815, 0.6474], ["Ba", 0.8174, 0.5445, 0.8534], ["Ta", 0.4439, 0.4513, 0.8404], ["O", 0.599, 0.9262, 0.8936], ["O", 0.4958, 0.1375, 0.8946], ["O", 0.33, 0.1065, 0.6591], ["Ta", 0.2259, 0.6155, 0.879], ["O", 0.4915, 0.4468, 0.8783], ["O", 0.941, 0.948, 0.6947], ["Ba", 0.0415, 0.527, 0.7008], ["Ba", 0.5902, 0.8113, 0.7156], ["N", 0.8095, 0.1586, 0.6058], ["Ba", 0.5382, 0.3658, 0.6522], ["N", 0.009, 0.4953, 0.6048], ["Ba", 0.2701, 0.3196, 0.7619], ["O", 0.2896, 0.7252, 0.7185], ["O", 0.8053, 0.24, 0.8822], ["Ba", 0.3473, 0.9879, 0.7128], ["O", 0.6382, 0.3197, 0.9625], ["Ba", 0.8583, 0.408, 0.9263], ["N", 0.9265, 0.3019, 0.6606], ["Ba", 0.386, 0.8959, 0.9289], ["Ta", 0.7331, 0.1858, 0.6826], ["N", 0.8953, 0.6813, 0.7198], ["O", 0.147, 0.8218, 0.9647], ["O", 0.1637, 0.3405, 0.6026], ["Ba", 0.4304, 0.813, 0.8183], ["O", 0.2641, 0.3025, 0.8259], ["O", 0.9089, 0.9528, 0.9209], ["Ta", 0.0142, 0.8528, 0.9361], ["O", 0.1583, 0.0438, 0.7348], ["O", 0.0278, 0.5131, 0.8764], ["Ba", 0.0626, 0.1342, 0.6501], ["Ta", 0.9621, 0.8853, 0.7305], ["O", 0.8488, 0.7011, 0.964], ["N", 0.2918, 0.5966, 0.9152], ["O", 0.9193, 0.6984, 0.9116], ["O", 0.9961, 0.9949, 0.6047], ["O", 0.9139, 0.3077, 0.8005], ["O", 0.9997, 0.8393, 0.7736], ["Ta", 0.0143, 0.6642, 0.628], ["N", 0.7229, 0.3496, 0.6971], ["Ta", 0.7122, 0.4933, 0.72], ["O", 0.546, 0.6399, 0.8264], ["N", 0.1224, 0.4618, 0.7508], ["O", 0.6149, 0.0548, 0.71], ["N", 0.8578, 0.1759, 0.9614], ["O", 0.1652, 0.3149, 0.9689], ["O", 0.116, 0.2706, 0.9174], ["O", 0.2574, 0.9347, 0.8128], ["O", 0.8963, 0.5691, 0.8029], ["Ta", 0.9839, 0.4674, 0.7766], ["O", 0.654, 0.8467, 0.9651], ["Ba", 0.6168, 0.2296, 0.788], ["O", 0.5963, 0.0742, 0.8375], ["Ta", 0.2953, 0.6747, 0.7563], ["O", 0.1536, 0.6255, 0.6488], ["O", 0.0576, 0.4975, 0.9652], ["O", 0.3373, 0.6462, 0.6024], ["Ba", 0.3887, 0.2787, 0.9206], ["Ta", 0.6248, 0.9868, 0.6311], ["O", 0.8679, 0.6756, 0.6034], ["Ta", 0.6206, 0.0902, 0.8757], ["N", 0.346, 0.6966, 0.9678], ["Ba", 0.6439, 0.7314, 0.9194], ["N", 0.1619, 0.6618, 0.7883], ["O", 0.3273, 0.1397, 0.6041], ["O", 0.2822, 0.4412, 0.6524], ["N", 0.7137, 0.9714, 0.6622], ["O", 0.8564, 0.532, 0.6482], ["Ba", 0.2095, 0.9955, 0.8603], ["O", 0.6151, 0.5502, 0.6937], ["Ta", 0.2016, 0.5054, 0.6273], ["Ta", 0.9902, 0.1329, 0.9427], ["O", 0.2885, 0.5361, 0.8524], ["O", 0.5704, 0.419, 0.7494], ["N", 0.05, 0.022, 0.9664]]}, "definitions": "The barrier for holes is the channel's valence edge less the insulator's, and that for electrons is the insulator's conduction edge less the channel's. By our own rule, the glass's valence edge passes over one filled level for every 20 anions, which in oxides usually puts it 0.2 to 0.7 eV under the highest, and with nitrogen can put it further. Its conduction edge passes over up to as many empty levels that are spread over fewer than ten atoms.", "run_times": ["r²SCAN and HSE06 on the channel's crystal (8 atoms): 8 s on 16 vCPUs (Intel Xeon).", "melt, quench and vibrations of the glass with PET-MAD, 6 runs (93 atoms): 773 to 3,819 s each on 4 vCPUs (AMD EPYC, Intel Xeon).", "r²SCAN relaxation of the glass in the DFT code, 6 runs (93 atoms): 289 to 1,192 s each on 16 vCPUs (Intel Xeon).", "levels of the glass in the DFT code, once with HSE06 and twice with dielectric-dependent PBE0, 6 runs (93 atoms): 392 to 737 s each on 16 vCPUs (Intel Xeon).", "melt and quench of the insulator on the channel with PET-MAD, 10 runs (267 atoms): 1,171 to 1,638 s each on 16 vCPUs (AMD EPYC).", "r²SCAN relaxation of the stack in the DFT code, 10 runs (363 atoms): 217 to 881 s each on 16 vCPUs (Intel Xeon)."]}